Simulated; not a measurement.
{"series": "added X (6.5 per nm², or 1/2 for each (1×1) cell of the unreconstructed face), on bare Nb(110)", "what_changes": "the halogen X", "about": "These values are gathered from the members' own records, and the series may have further members that aren't given here. A pair of members is compared in the methods that have both. The methods disagree on it if two put it in opposite orders, each by more than any stated margin, and it's otherwise too close to tell if one is within that margin. Signs are counted likewise. A percentage is null where the mean size is within the margin. Agreement between methods doesn't show that they're right.", "quantities": [{"quantity": "the mean energy of 1/2 X₂(g) → X(surface), in eV", "methods_and_checks": ["r²SCAN+rVV10, on the lowest structures that a search on learned potentials and DFT's relaxations found. A mean or a change counts from the starting surface. RPBE and rev-vdW-DF2 are single points on the r²SCAN+rVV10 structures and lattice, and of those only rev-vdW-DF2 has dispersion. The cell keeps the untreated lattice, so a modified layer can be strained. Energies have no zero-point, thermal or spin–orbit terms, and none is a barrier. Against measurements, r²SCAN+rVV10 overbound atoms on metals by a mean 12% of their bonds (28% for halogens), where RPBE erred by 5%, and its shifts of levels were off by 38%. Both missed our marks."], "members": [{"member": "F", "note": "The added atoms lie on the surface, and break none of its back bonds.", "r²SCAN+rVV10": -5.17, "RPBE": -4.4, "rev-vdW-DF2": -4.79}, {"member": "Br", "note": "The added atoms lie on the surface, and break none of its back bonds.", "r²SCAN+rVV10": -3.38, "RPBE": -2.56, "rev-vdW-DF2": -3.06}, {"member": "I", "note": "The added atoms lie on the surface, and break none of its back bonds.", "r²SCAN+rVV10": -2.94, "RPBE": -2.07, "rev-vdW-DF2": -2.66}], "agreement": {"margin": 0.03, "all methods": {"on_each_member's_sign": {"agree": 3, "disagree": 0}, "on_each_pair's_order": {"agree": 3, "disagree": 0}}, "RPBE against r²SCAN+rVV10": {"on_each_member's_sign": {"agree": 3, "disagree": 0}, "on_each_pair's_order": {"agree": 3, "disagree": 0}, "mean_difference": 0.82, "mean_absolute_difference_as_percent_of_the_mean_size": 21.4, "mean_absolute_difference_in_changes_between_members_as_percent_of_their_mean_size": 4.5}, "rev-vdW-DF2 against r²SCAN+rVV10": {"on_each_member's_sign": {"agree": 3, "disagree": 0}, "on_each_pair's_order": {"agree": 3, "disagree": 0}, "mean_difference": 0.327, "mean_absolute_difference_as_percent_of_the_mean_size": 8.5, "mean_absolute_difference_in_changes_between_members_as_percent_of_their_mean_size": 4.5}}}, {"quantity": "the change of the work function, in eV", "methods_and_checks": ["r²SCAN+rVV10, on the lowest structures that a search on learned potentials and DFT's relaxations found. A mean or a change counts from the starting surface. RPBE and rev-vdW-DF2 are single points on the r²SCAN+rVV10 structures and lattice, and of those only rev-vdW-DF2 has dispersion. The cell keeps the untreated lattice, so a modified layer can be strained. Energies have no zero-point, thermal or spin–orbit terms, and none is a barrier. Against measurements, r²SCAN+rVV10 overbound atoms on metals by a mean 12% of their bonds (28% for halogens), where RPBE erred by 5%, and its shifts of levels were off by 38%. Both missed our marks."], "members": [{"member": "F", "r²SCAN+rVV10": -0.19, "RPBE": -0.14, "rev-vdW-DF2": -0.07}, {"member": "Br", "r²SCAN+rVV10": -0.61, "RPBE": -0.5, "rev-vdW-DF2": -0.52}, {"member": "I", "r²SCAN+rVV10": -0.83, "RPBE": -0.73, "rev-vdW-DF2": -0.75}], "agreement": {"margin": 0.03, "all methods": {"on_each_member's_sign": {"agree": 3, "disagree": 0}, "on_each_pair's_order": {"agree": 3, "disagree": 0}}, "RPBE against r²SCAN+rVV10": {"on_each_member's_sign": {"agree": 3, "disagree": 0}, "on_each_pair's_order": {"agree": 3, "disagree": 0}, "mean_difference": 0.0867, "mean_absolute_difference_as_percent_of_the_mean_size": 16.0, "mean_absolute_difference_in_changes_between_members_as_percent_of_their_mean_size": 9.4}, "rev-vdW-DF2 against r²SCAN+rVV10": {"on_each_member's_sign": {"agree": 3, "disagree": 0}, "on_each_pair's_order": {"agree": 3, "disagree": 0}, "mean_difference": 0.0967, "mean_absolute_difference_as_percent_of_the_mean_size": 17.8, "mean_absolute_difference_in_changes_between_members_as_percent_of_their_mean_size": 6.3}}}, {"quantity": "the energy to take off Nb(g), in eV", "methods_and_checks": ["r²SCAN+rVV10. Each value is one local removal from the lowest structure that a search found, with ligands from within 5 Å. What stays behind was only relaxed, so a value is an upper bound, and can jump by several eV between members with the atom that was within reach and how well its hole heals. All the methods share those structures, so their agreement doesn't make such a jump a trend in etching. None has been checked against a measurement. RPBE and rev-vdW-DF2 are single points on the r²SCAN+rVV10 structures and lattice, and of those only rev-vdW-DF2 has dispersion. The cell keeps the untreated lattice, so a modified layer can be strained. Energies have no zero-point, thermal or spin–orbit terms, and none is a barrier."], "members": [{"member": "F", "note": "Bonds cut: 6 Nb–Nb and 1 Nb–F.", "r²SCAN+rVV10": 8.05, "RPBE": 7.35, "rev-vdW-DF2": 8.54}, {"member": "Br", "note": "Bonds cut: 6 Nb–Nb and 1 Nb–Br.", "r²SCAN+rVV10": 8.13, "RPBE": 7.53, "rev-vdW-DF2": 8.68}, {"member": "I", "note": "Bonds cut: 7 Nb–Nb and 1 Nb–I.", "r²SCAN+rVV10": 7.84, "RPBE": 7.38, "rev-vdW-DF2": 8.45}], "agreement": {"margin": 0.03, "all methods": {"on_each_member's_sign": {"agree": 3, "disagree": 0}, "on_each_pair's_order": {"agree": 2, "disagree": 0, "too_close_to_tell": 1}}, "RPBE against r²SCAN+rVV10": {"on_each_member's_sign": {"agree": 3, "disagree": 0}, "on_each_pair's_order": {"agree": 2, "disagree": 0, "too_close_to_tell": 1}, "mean_difference": -0.587, "mean_absolute_difference_as_percent_of_the_mean_size": 7.3, "mean_absolute_difference_in_changes_between_members_as_percent_of_their_mean_size": 82.8}, "rev-vdW-DF2 against r²SCAN+rVV10": {"on_each_member's_sign": {"agree": 3, "disagree": 0}, "on_each_pair's_order": {"agree": 3, "disagree": 0}, "mean_difference": 0.55, "mean_absolute_difference_as_percent_of_the_mean_size": 6.9, "mean_absolute_difference_in_changes_between_members_as_percent_of_their_mean_size": 41.4}}}, {"quantity": "the energy to take off NbX₃(g), in eV", "methods_and_checks": ["r²SCAN+rVV10. Each value is one local removal from the lowest structure that a search found, with ligands from within 5 Å. What stays behind was only relaxed, so a value is an upper bound, and can jump by several eV between members with the atom that was within reach and how well its hole heals. All the methods share those structures, so their agreement doesn't make such a jump a trend in etching. None has been checked against a measurement. RPBE and rev-vdW-DF2 are single points on the r²SCAN+rVV10 structures and lattice, and of those only rev-vdW-DF2 has dispersion. The cell keeps the untreated lattice, so a modified layer can be strained. Energies have no zero-point, thermal or spin–orbit terms, and none is a barrier."], "members": [{"member": "F", "note": "Bonds cut: 6 Nb–Nb and 8 Nb–F. It had 1 of its 3 ligands, and took 2 from other atoms. With the rest in its lowest known form it would be 7.78 eV in r²SCAN+rVV10.", "r²SCAN+rVV10": 8.0, "RPBE": 5.77, "rev-vdW-DF2": 7.4}, {"member": "Br", "note": "Bonds cut: 7 Nb–Nb and 8 Nb–Br. It had 1 of its 3 ligands, and took 2 from other atoms. With the rest in its lowest known form it would be 8.35 eV in r²SCAN+rVV10.", "r²SCAN+rVV10": 8.68, "RPBE": 6.21, "rev-vdW-DF2": 8.46}, {"member": "I", "note": "Bonds cut: 7 Nb–Nb and 8 Nb–I. It had 1 of its 3 ligands, and took 2 from other atoms. With the rest in its lowest known form it would be 8.29 eV in r²SCAN+rVV10.", "r²SCAN+rVV10": 8.49, "RPBE": 5.74, "rev-vdW-DF2": 8.37}], "agreement": {"margin": 0.03, "all methods": {"on_each_member's_sign": {"agree": 3, "disagree": 0}, "on_each_pair's_order": {"agree": 2, "disagree": 0, "too_close_to_tell": 1}}, "RPBE against r²SCAN+rVV10": {"on_each_member's_sign": {"agree": 3, "disagree": 0}, "on_each_pair's_order": {"agree": 2, "disagree": 0, "too_close_to_tell": 1}, "mean_difference": -2.48, "mean_absolute_difference_as_percent_of_the_mean_size": 29.6, "mean_absolute_difference_in_changes_between_members_as_percent_of_their_mean_size": 76.5}, "rev-vdW-DF2 against r²SCAN+rVV10": {"on_each_member's_sign": {"agree": 3, "disagree": 0}, "on_each_pair's_order": {"agree": 3, "disagree": 0}, "mean_difference": -0.313, "mean_absolute_difference_as_percent_of_the_mean_size": 3.7, "mean_absolute_difference_in_changes_between_members_as_percent_of_their_mean_size": 70.6}}}]}